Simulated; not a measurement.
{"formula": "HfTiF6", "space_group": "R-3m", "property": "dielectric response", "method": {"name": "r²SCAN+U (U = 1.4 eV on Ti) finite displacements for the vibrations and the Born charges, by forces and Berry phases, and HSE06 perturbation theory for the electronic permittivity, at 0 K, in its magnetic order and averaged over that order's domains", "program": "dft", "known_error": "In our tests of this method on magnetic insulators in which HSE06 gave a value, most of them with a U, the electronic permittivity was typically 5% from the measured one (12 crystals, whose mean errors reached 10%), and the static one typically 7% (15, many measured at room temperature, whose mean errors reached 21%)."}, "notes": ["Perturbation theory here doesn't take r²SCAN with spin, so the electronic permittivity is HSE06's, on the same structure.", "The indices and the reflectance, at normal incidence, hold well below the gap and above the vibrations, and the polarisability is by Clausius and Mossotti's relation. A single permittivity is a mean over directions, and the single index and the reflectance follow from the mean electronic permittivity. The principal indices are listed lowest first, and the birefringence is their spread.", "Tensors have x along a and y in the plane of a and b, and a Born tensor is that of the atom at its site's listed position, with a row for each direction of the field.", "The listed frequencies are harmonic, at Γ and transverse, with each degenerate set given once. Stability away from Γ wasn't calculated.", "The values leave out spin–orbit coupling.", "The remaining notes are on the crystal's structure and ground state.", "In our tests on five chlorides and bromides, the gap in r²SCAN with a U was up to 1.5 eV too narrow. We have tested no fluoride, whose gap may be several eV too narrow.", "r²SCAN+U can choose the wrong magnetic order, or give one to a crystal that really has none.", "With a U, an order of the d orbitals can distort a crystal far more than it really does."], "caution": "Some of these results are doubtful; see the notes after them.", "values": {"static_permittivity": 4.63, "electronic_permittivity": 2.12, "ionic_permittivity": 2.51, "refractive_index": 1.46, "principal_refractive_indices": [1.448, 1.461, 1.461], "birefringence": 0.013, "reflectance_below_the_gap": 0.035, "electronic_polarisability_Å3_per_formula_unit": 9.12, "static_permittivity_tensor": [[4.55, 0, 0], [0, 4.55, 0], [0, 0, 4.8]], "electronic_permittivity_tensor": [[2.13, 0, 0], [0, 2.13, 0], [0, 0, 2.1]], "born_charges_e": [{"site": "Hf", "mean": 4.75, "tensor": [[4.79, 0, 0], [0, 4.79, 0], [0, 0, 4.69]]}, {"site": "Ti", "mean": 2.28, "tensor": [[2.27, 0, 0], [0, 2.27, 0], [0, 0, 2.3]]}, {"site": "F", "mean": -1.17, "tensor": [[-1.49, 0.54, -0.69], [0.54, -0.86, 0.4], [-0.72, 0.42, -1.16]]}], "infrared_active_frequencies_cm-1": [132, 182, 196, 268, 288, 500, 503], "permittivity_that_each_adds": [0.08, 0.55, 0.79, 0.02, 0.06, 0.33, 0.69], "other_optical_frequencies_cm-1": [12, 13, 158, 231, 235, 503, 638], "highest_polar_longitudinal_frequency_cm-1": 621}, "structure": {"cell": {"a": 5.86, "c": 14.165}, "sites": [["Hf", "3a", 0, 0, 0], ["Ti", "3b", 0, 0, 0.5], ["F", "18h", 0.1611, 0.8389, 0.0815]], "relaxed_in": "r²SCAN+U (U = 1.4 eV on Ti)", "starting_structure": "a calculated one from the Materials Cloud three-dimensional crystals database, as copied in the data set Massive Atomic Diversity"}, "ground_state": {"method": "r²SCAN+U", "program": "dft", "energy_above_hull_meV_per_atom": 33, "magnetic_order": "antiferromagnetic"}, "notes_on_the_results": {"notes": ["Of the 2.51 that the ions add to the mean permittivity, 0.79 comes from the vibration at 196 cm⁻¹ (kinetic energy 77% F and 22% Hf), 0.69 from that at 503 cm⁻¹ (88% F) and 0.55 from that at 182 cm⁻¹ (77% F and 17% Hf). The polar vibrations' mean frequency, weighted by what each adds and taken over inverse squares, is 240 cm⁻¹. That leaves out those under 182 cm⁻¹, which together add only 0.08.", "The lowest optical vibration's kinetic energy is 100% F, and the highest one's 100% F.", "The lowest frequency is too near zero to tell whether the crystal would distort, since for such a vibration a real one under 20 cm⁻¹ can't be told from an imaginary one.", "The structure's symmetry forbids piezoelectricity.", "For comparison, the crystal was relaxed again and calculated wholly in PBEsol, with a U of 4 eV on Ti. Its volume there is 0.8% larger. Its gap on the k-mesh is then 2.87 eV. That gives a mean electronic permittivity of 2.22 and a static one of 4.80, with the lowest vibration at 29 cm⁻¹. That relaxation, and any run in PBEsol with phonons or Berry phases, count in this record's times, but not in its values.", "The remaining notes are on the crystal's structure and ground state.", "The crystal's structure is within 0.1 Å of space group Fm-3m.", "The crystal's relaxation began in space group Fm-3m with 8 atoms in the primitive cell, and didn't keep that symmetry."]}, "run_times": {"this_property": ["r²SCAN+U finite-difference Γ-point phonons with their ground state (16 atoms, 64 k-points, spin-polarised): 18 min on 16 vCPUs (AMD EPYC).", "r²SCAN+U single point with Berry-phase polarisation, 15 runs (16 atoms, 5×5×5 k-mesh, spin-polarised): 72 s to 3.5 min each on 16 vCPUs, summing to 34 min.", "HSE06 single point (16 atoms, 18 k-points, spin-polarised): 2.1 min on 16 vCPUs (AMD EPYC).", "HSE06 DFPT permittivity and Born charges with their ground state (16 atoms, 18 k-points, spin-polarised): 6.4 min on 32 vCPUs (AMD EPYC).", "PBEsol+U single point, 4 runs (16 atoms, spin-polarised): from 10 s (24 k-points, light settings) to 20 s (32 k-points) on 4 vCPUs (AMD EPYC), summing to 61 s.", "PBEsol+U search for the lowest filling of the orbitals, 2 runs (16 atoms, 15 k-points, spin-polarised, light settings): 8 s to 1.9 min each on 4 vCPUs (AMD EPYC).", "PBEsol+U relaxation, 2 runs (16 atoms, spin-polarised): 15 s (160 k-points, 2 steps) and 17 s (32 k-points, 7 steps) on 16 vCPUs (AMD EPYC).", "PBEsol+U single point with band energies, 2 runs (16 atoms, 160 k-points, spin-polarised): 16 s (bands at 39 k-points) and 22 s (bands at 77 k-points) on 16 vCPUs (AMD EPYC).", "PBEsol+U DFPT Γ-point phonons, permittivity and Born charges with their ground state (16 atoms, 32 k-points, spin-polarised): 34 min on 16 vCPUs (AMD EPYC).", "Together these used 27 vCPU-hours."]}}